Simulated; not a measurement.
{"formula": "PrSiP3", "space_group": "Pna2_1", "property": "surface energy and band edges", "of": {"face": "(1 0 0)", "termination": "2 P, with Si at 0.41 Å beneath it as cut"}, "method": {"name": "r²SCAN on a slab, with HSE06 for the band edges that are marked so", "program": "our DFT code", "known_error": "In our tests on ten faces, ionisation energies were on average 0.4 eV off in HSE06 and 0.8 in r²SCAN, and up to 1.1 and 1.7 too low (MgO), and seven faces' affinities 0.3 and 0.4 eV off on average, and up to 0.9 and 1.2; the surface energy is untested."}, "notes": ["The band edges given are the crystal's own.", "Broken Si–P bonds may be left dangling, and a face that rebonds can have a far lower energy and other band edges.", "The surface stress is rough: in our test on one face of a metal, it went from 0.8 to 1.9 N/m with the mesh and the thickness.", "The cut breaks 10.9 Pr–P (3.00 to 3.32 Å) and 2.7 Si–P (2.23 Å) bonds per nm², for the two new faces together.", "The band edges leave out the 4f levels of Pr, which may really lie in the gap and set the ionisation energy or the affinity.", "The slab is bare and stoichiometric. A learned potential (PET-OMat) chose its cut and starting positions, from which r²SCAN relaxed it, with its middle held. A reconstruction may have been missed.", "The remaining notes are on the crystal's structure and ground state.", "Pr is calculated as trivalent, with its 4f electrons held in the core, so their moment and levels are left out. Its PAW file is pslibrary's, regenerated with an added f projector that was set by agreement with VASP."], "caution": "Some of these results are doubtful; see the notes after them.", "structure": {"cell": {"a": 5.904, "b": 25.523, "c": 5.738}, "sites": [["Pr", "4a", 0.025, 0.0984, 0], ["Pr", "4a", 0.026, 0.4098, 0.4993], ["Si", "4a", 0.055, 0.7062, 0.4213], ["Si", "4a", 0.1155, 0.2092, 0.4235], ["P", "4a", 0.0187, 0.1281, 0.5025], ["P", "4a", 0.0227, 0.7118, 0.032], ["P", "4a", 0.029, 0.3754, 0.0022], ["P", "4a", 0.0867, 0.2162, 0.0339], ["P", "4a", 0.1836, 0.9977, 0.2979], ["P", "4a", 0.1853, 0.9978, 0.6957]], "relaxed_in": "r²SCAN", "starting_structure": "a calculated one from the Materials Project", "slab": {"atoms": 120, "thickness_A": 17.7, "surface_cell": {"a": 5.74, "b": 25.52, "gamma": 90.0}}}, "values": {"surface_energy_J_per_m2": 0.72, "ionisation_energy_eV": 4.7, "electron_affinity_eV": 4.21, "ionisation_energy_hse06_eV": 4.9, "electron_affinity_hse06_eV": 4.04, "work_function_eV": 4.24, "gap_at_face_eV": 0.0, "tensile_surface_stress_averaged_over_directions_N_per_m": 0.9, "outer_atoms_move_out_from_slab_middle_A": {"P": -0.29}}, "ground_state": {"method": "r²SCAN", "program": "our DFT code", "energy_above_hull_meV_per_atom": 0, "magnetic_order_without_4f_moments": "none"}, "notes_on_the_results": {"notes": ["The face has states of its own at the Fermi level. Moments or a larger reconstruction could open a gap and lower the energy.", "HSE06 was run on a mesh that is coarse for a slab with no gap, so its band edges are less sure.", "The surface stress isn't converged with thickness: a thinner slab gives 0.6 N/m.", "Another cut of this face, which the learned potential puts about as low or lower, wasn't calculated to the end or failed a check.", "The remaining notes are on the crystal's structure and ground state.", "In r²SCAN, a gap as narrow as this crystal's is often half the real one, or less."]}, "run_times": {"this_property": ["The learned potential PET-OMat, first guess at the structure, which DFT may not use (40 atoms): 13 s on 4 vCPUs (AMD EPYC).", "The learned potential PET-OMat, screening and relaxations of candidate slabs, 3 runs (at most 128 atoms): from 1.7 min (1 face) to 7.1 min (12 faces) on 16 vCPUs (AMD EPYC), summing to 12 min.", "Our DFT code, r²SCAN relaxation in a fixed cell, 10 runs (cell with vacuum): from 33 s (40 atoms, 16 k-points, 5 steps) to 2.8 min (120 atoms, 4 k-points, 6 steps) on 16 vCPUs, summing to 16 min.", "Our DFT code, r²SCAN single point, 17 runs: from 11 s (40 atoms, 9 k-points, cell with vacuum) to 9.2 min (120 atoms, 30 k-points, cell with vacuum) on 16 vCPUs, summing to 29 min.", "Our DFT code, r²SCAN single point with band energies, 4 runs: from 46 s (40 atoms, 30 k-points, bands at 1 k-point) to 7.7 min (120 atoms, 10 k-points, bands at 13 k-points, cell with vacuum) on 16 vCPUs, summing to 15 min.", "Our DFT code, HSE06 single point with band energies (40 atoms, 12 k-points, bands at 7 k-points): 16 min on 32 vCPUs (Intel Xeon).", "Our DFT code, HSE06 single point, 3 runs (80 atoms, cell with vacuum): from 47 min (4 k-points) to 1.8 h (3 k-points) on 32 vCPUs (Intel Xeon), summing to 3.7 h.", "Our DFT code, HSE06 single point (40 atoms, 9 k-points, cell with vacuum): 11 min on 16 vCPUs (Intel Xeon).", "Together these used 150 vCPU-hours.", "These runs were for 5 cuts of its faces together."]}}